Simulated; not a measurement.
{"formula": "PrEr3S6", "space_group": "P2_1/m", "property": "band gap under pressure", "method": {"name": "r²SCAN, from cells of slightly less and more volume with the shape and atoms relaxed, at 0 K", "program": "our DFT code", "known_error": "In our tests of r²SCAN on nine mostly stiff crystals without moments, the gap's dE/d ln V was on average 1.0 eV from the measured one and its dE/dP 7 meV per GPa, though a soft crystal's error per GPa can be many times that; none of those tests used our PAW files with 4f in the core."}, "notes": ["With 4f held in the core, the band edges are those of the other electrons, and the real crystal may have a 4f level between them.", "The remaining notes are on the crystal's structure and ground state.", "Pr and Er are calculated as trivalent, with their 4f electrons held in the core, so those moments and levels are left out. Their PAW files are pslibrary's, regenerated with an added f projector that was set by agreement with VASP.", "The gap in r²SCAN is typically 20 to 30% too narrow, by our tests."], "structure": {"cell": {"a": 11.01, "b": 3.964, "c": 11.282, "beta": 108.86}, "sites": [["Pr", "2e", 0.0501, 0.25, 0.1959], ["Er", "2e", 0.1616, 0.25, 0.5874], ["Er", "2e", 0.4428, 0.25, 0.3331], ["Er", "2e", 0.6795, 0.25, 0.0017], ["S", "2e", 0.1202, 0.25, 0.9637], ["S", "2e", 0.3938, 0.25, 0.5575], ["S", "2e", 0.4778, 0.25, 0.1115], ["S", "2e", 0.7321, 0.25, 0.7711], ["S", "2e", 0.8017, 0.25, 0.2514], ["S", "2e", 0.9181, 0.25, 0.5922]], "relaxed_in": "r²SCAN", "starting_structure": "a calculated one from the Materials Project"}, "values": {"gap_slope_with_pressure_meV_per_GPa": -36.4, "gap_slope_with_log_volume_eV": 2.88, "least_direct_gap_slope_with_log_volume_eV": 2.88, "hydrostatic_bulk_modulus_GPa": 79.2}, "ground_state": {"method": "r²SCAN", "program": "our DFT code", "energy_above_hull_meV_per_atom": 0, "band_gap_eV": 1.31, "magnetic_order_without_4f_moments": "none"}, "notes_on_the_results": {"notes": ["With 2% less and more volume (steps of 0.02 in ln V), and the shape and atoms relaxed, the pressure changes by +1.65 and −1.51 GPa, which is a bulk modulus of 79.2 GPa. Each 1% of volume changes a by 0.37%, b by 0.36% and c by 0.26%, and the angles too.", "The r²SCAN gap changes by −59 meV when squeezed and by +56 meV when stretched, so dE/d ln V is 2.88 eV and dE/dP is −36.4 meV per GPa.", "The gap stays direct, so the least direct gap has nearly the same slope."]}, "run_times": {"this_property": ["Our DFT code, r²SCAN relaxation in a fixed cell, 7 runs (20 atoms, 90 k-points): from 21 s (3 steps) to 33 s (4 steps) on 16 vCPUs (AMD EPYC), summing to 3.2 min.", "Our DFT code, r²SCAN single point with band energies, 3 runs (20 atoms, bands at 32 k-points): from 6 s (24 k-points) to 11 s (20 k-points) on 16 vCPUs (AMD EPYC), summing to 27 s.", "Together these used 59 vCPU-minutes."]}}